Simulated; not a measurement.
{"film": "amorphous In–Ga–Zn oxide (In:Ga:Zn = 1:1:2)", "defect": "one or two trapped holes", "series": "Trapped holes in amorphous In–Ga–Zn oxide (In:Ga:Zn = 1:1:2), from site to site", "method": "Plane-wave PAW DFT in our DFT code, at the one k-point (¼, ¼, ¼) and at the film's own fixed lattice. r²SCAN found the structures, with the middle of a smooth cutoff at 330 eV in the searches and then at 540 eV. HSE06, DD-PBE0 and HISS are single points at those structures, at 510 eV. DD-PBE0 has 1/ε∞ = 0.28 of exact exchange, by the film's calculated ε∞, and HISS is a double range-separated hybrid. An even number of electrons was relaxed without spin, and then tested for a lower magnetic state in r²SCAN, but not in the hybrids. \"HSE06, relaxed\" is no single point, but has each structure converged again in HSE06. At each charge DFT relaxed starting structures about the site. Where a first round of those gave a form of the wanted sort, with an even number of electrons, a learned potential proposed more. The lowest form of that sort was taken, which needn't be the lowest in the cell. Where hops were searched, it then settled, step by step, into any lower minimum that it reaches with its charge kept, either over less than 0.2 eV or, if that minimum is no hop away, by a way no higher than its lowest hop. The film wasn't annealed about it. No atom comes or goes, and charge 0 is the perfect film. At +2 two O are bonded, as a peroxide. The first starts lay within about 3.5 Å of the chosen O, and were followed wherever they relaxed to. At +1 one hole is trapped, within 4.2 Å of the chosen O, and may lie on other atoms. A single hole counts as trapped if two atoms have at least 0.45 of its spin in r²SCAN, by Hirshfeld's moments. r²SCAN tends to spread a hole, and to distort the film too little about it. It may find none where a hybrid would, and the hybrids' single points may bind one too weakly. That, or a missed form, would make the correlation energy U too low. So a hole was also relaxed in HSE06 directly, with the metals pushed back from one O near the defect, and the spin set there. It began from r²SCAN's lowest minimum, or from the form with no hole, and r²SCAN's starts may include its result. In \"HSE06, relaxed\", levels and comparisons between sites take the lower of the two forms, unless that hole went over 4.2 Å away. Where it's over 0.1 eV the lower, those comparisons leave out the other methods' values that involve this charge, as a film's means always do. They leave out those values in every method where HSE06's hole didn't stay at the defect, and r²SCAN's lies over 0.2 eV above one that spread or went elsewhere. A formation energy has the Fermi level at the same method's conduction edge and has Kumagai and Oba's correction for a charge's images. A level (q/q′) is the Fermi level at which those charges' lowest forms tie. Unless they say otherwise, levels are counted from the same method's conduction edge in the perfect cell, with its atoms at rest, so a positive one is in the band. The valence edge is that cell's highest filled level, and a level under it means that the holes would rather be in the band. Two charges' forms may lie at different places, and what is calculated from both then includes the energy of that move. The edges are from a 2×2×2 mesh through Γ. Electrons that spread over more than a quarter of the atoms are the band's, and give no value. Atoms' charges and spins, lengths and harmonic wavenumbers are r²SCAN's, the last with all but the defect's own atoms held. A free energy adds the ideal gases, those atoms' modes and an O₂'s spin states, less the chosen O's three modes for each O of the film that those atoms include or replace, and no other change in the film's vibrations or edges. To see whether the glass itself had relaxed, each of r²SCAN's forms was undone and relaxed, which can miss a gain. A form one hop away wasn't, and may include one. It's the end of a hop that was recorded, and others may end lower. In, Ga and Zn count as bonded to O, F or N within 2.65, 2.35 and 2.5 Å, and to Cl within 0.35 more. Two anions are bonded within 2.1 Å, or 2.3 with Cl. A metal's count of O leaves out an added O₂. Its bond to O is broken or made if it passes that length by 0.15 Å on both sides. Coordinates are in Å from the middle of the defect's anions, or from the O that has most of a lone hole, as are a form's distances to the chosen site and to other forms. The film's change leaves out any atom that is added or taken out, with its bonds.", "film's_making": "The film is modelled by 8 cubic, periodic and stoichiometric cells of 162 atoms, with no surface and no hydrogen of their own. A learned potential cooled each from a melt, at 30 K/ps from 1,900 to 700 K, at no pressure. Most compositions were cooled more slowly, but those like this one then tend to crystallise. r²SCAN relaxed the cells to zero pressure, though a cube keeps a shear stress of about 1 GPa, and aged them: it put a vacancy (neutral, and +2) or a proton at each O, or a hydride beside each metal atom, relaxed, undid that and relaxed again, and kept any form that was over 0.04 eV lower with no O–O or metal–metal bond. A wider search can still find lower ones. A sputtered or ALD film isn't made so, and its structure may differ.", "known_errors": "At 30 sites of ten such defects in three compositions, r²SCAN's search was repeated with up to twice the starts and other random shakes. Of their 55 forms, 51 kept their energy within 0.05 eV. The other four differed by 0.3 to 0.5 eV (20 to 35% of r²SCAN's mean gap), two each way, so a search can miss a lower form. In cells four times as large, relaxed again in r²SCAN at the lower cutoff and with no new search, 55 formation energies moved by 0.13 eV, and 39 levels by 0.12 (root mean squares; both about 9% of that gap). Those of charged added O, of two holes and of two trapped electrons moved by up to 0.5. One lone hole spread further there. At the same structures, 16 r²SCAN levels differed in VASP by 0.04 eV, and 47 formation energies by 0.08 (root mean squares; 3 and 6% of that gap). From each method's conduction edge, 27 two-electron levels of added O, and of N, F or Cl in an O's place, lay on average 0.60 eV higher in r²SCAN than in the RPA with G₀W₀'s edge, and 0.42 higher in HSE06 (20 and 14% of G₀W₀'s gap). DD-PBE0's and HISS's differed from the RPA's by 2 and 4% of it (root mean squares).", "lab_check": "No energy or level of this defect in an amorphous film was compared with a measurement, so those and their trends with composition are unchecked. We found no sound measured energy of a peroxide of In, Ga or Zn. In crystals, the enthalpies of making Li₂O₂, SrO₂ and BaO₂ from their metals' oxides and O₂ were compared with measured ones, at 298 K and with r²SCAN's harmonic modes. HSE06's were too high by 0.29 eV for each added O (a root mean square; 49% of their size), which misses our bar of 0.2 eV, DD-PBE0's by 49%, HISS's by 41% and r²SCAN's by 27%. HSE06's changes between metals were off by 17% of the measured changes, within our bar of 50%. In crystalline β-Ga₂O₃ a spin resonance is put down to a hole that traps itself on one O, though that is disputed. r²SCAN's search found none there, which is a miss. HSE06's direct relaxation was added after that, and so doesn't count, but traps one, with its level 0.14 eV (3% of the gap) over the valence edge. HSE06's gap of amorphous InGaZnO₄ is 21% under measured ones, and DD-PBE0's and HISS's are 8 to 9% over.", "cell": {"atoms": "In18 Ga18 Zn36 O90", "side_Å": 12.81, "film's_density_g/cm³": 5.67}, "site": "cell 1, site 155, an O that was chosen for having the largest share of its cell's highest filled level in r²SCAN", "that_O_in_the_perfect_film": {"its_metals_(and_how_many_O_each_has)": "Zn at 1.83 Å (4 O), Zn at 1.91 Å (4 O), Zn at 1.92 Å (4 O)", "Bader_charge_e": -1.27, "electron's_potential_energy_over_the_mean_at_O_eV": 0.72, "atoms_within_3.5_Å_of_it_xyz": "O 0.00 0.00 0.00; Zn -1.63 0.02 0.83; Zn 1.59 0.13 1.04; Zn -0.22 -1.05 -1.59; Zn 1.66 1.09 -2.01; O 2.17 -1.76 0.80; O 1.63 -0.84 -2.34; O 2.90 0.71 -0.47; O -2.86 1.03 -0.70; O -1.68 -0.46 -2.68; O -0.19 -3.11 -1.25; O 1.84 1.39 2.51; O -2.27 -1.50 2.08; O -2.50 1.36 1.93; O 1.03 2.89 -1.68"}, "cell's_gap_eV": {"r²SCAN": 1.35, "HSE06": 2.51, "DD-PBE0": 3.5, "HISS": 3.42, "HSE06, relaxed": 2.56}, "calculated_static_permittivity_in_the_correction": 11.5, "charges": [{"charge": "+2", "starting_structures": "59, of which 5 shared their charge with a band, or had no bond to hold it", "it_is": "a peroxide ion", "bonds": ["O–O at 1.555 Å"], "its_anions": [{"atom": "O", "its_metals_(and_how_many_O_each_has)": "Ga at 2.00 Å (5 O), In at 2.22 Å (6 O), In at 2.53 Å (5 O)", "Bader_charge_e": -0.72}, {"atom": "O", "its_metals_(and_how_many_O_each_has)": "In at 2.13 Å (5 O), In at 2.24 Å (6 O)", "Bader_charge_e": -0.71}], "from_the_chosen_site_Å": 4.69, "film's_change": {"furthest_move": "O by 1.59 Å", "move_over_0.5_Å": "2 O and 3 Zn", "bonds_broken": "1 Ga–O and 2 Zn–O", "bonds_made": "1 Ga–O and 2 Zn–O"}, "atoms_within_3.5_Å_xyz": "O -0.40 0.38 -0.55; O 0.40 -0.38 0.55; In -1.52 0.41 1.37; In 0.33 -2.02 -0.82; Ga 0.47 2.19 -0.49; O -0.40 2.37 1.23; O 1.77 1.66 -1.67; O -1.64 -2.23 -1.18; Zn 2.83 0.12 -1.29; O 2.32 -1.75 -1.30; O -1.00 -0.13 3.33", "its_own_atoms'_wavenumbers_cm⁻¹": [808, 446, 418, 333, 224, 123], "formation_energy_eV": {"r²SCAN": 3.33, "HSE06": 3.75, "DD-PBE0": 4.63, "HISS": 4.82, "HSE06, relaxed": 3.81}, "of_which_the_images'_correction_in_r²SCAN_eV": 0.37}, {"charge": "+1", "starting_structures": "11", "atoms_with_at_least_0.1_of_the_hole's_spin": [{"atom": "O", "its_metals_(and_how_many_O_each_has)": "Zn at 1.94 Å (4 O), In at 2.16 Å (5 O)", "Bader_charge_e": -0.8, "spin": 0.8}], "from_the_chosen_site_Å": 3.2, "film's_change": {"furthest_move": "O by 0.67 Å", "move_over_0.5_Å": "2 O and 1 Zn", "bonds_broken": "1 In–O and 1 Ga–O", "bonds_made": "1 Ga–O and 1 Zn–O"}, "atoms_within_3.5_Å_xyz": "O 0.00 0.00 0.00; Zn 1.54 -0.28 1.15; In 0.11 0.22 -2.15; O 0.30 -1.92 -1.98; O -1.17 1.97 1.67; Zn -2.30 0.27 1.76; O -0.28 2.31 -1.76; In -1.72 2.46 -0.29; O 1.48 -2.26 1.42; O -1.61 -1.44 2.18; O -3.09 0.78 0.03; Zn -2.88 -0.72 -1.22; O 1.63 0.95 2.60; Ga -0.37 -2.69 1.74; O 3.27 0.10 0.28; O -1.81 -0.15 -2.75", "formation_energy_eV": {"r²SCAN": 1.49, "HSE06": 1.84, "DD-PBE0": 2.26, "HISS": 2.31, "HSE06, relaxed": 1.86}, "of_which_the_images'_correction_in_r²SCAN_eV": 0.11, "the_hole_as_it_relaxed_in_HSE06_directly,_with_that_method's_lengths_and_spins": {"atoms_with_at_least_0.1_of_the_hole's_spin": [{"atom": "O", "its_metals_(and_how_many_O_each_has)": "Zn at 1.98 Å (4 O), In at 2.17 Å (5 O)", "spin": 0.88}], "from_the_chosen_site_Å": 3.19, "from_the_other_charges'_forms_Å": {"+2": 2.6}, "film's_change": {"furthest_move": "O by 0.68 Å", "move_over_0.5_Å": "1 O and 2 Zn", "bonds_broken": "1 In–O and 1 Ga–O", "bonds_made": "2 Zn–O"}, "formation_energy_eV": {"HSE06, relaxed": 1.8}}}], "between_the_charges'_forms_in_r²SCAN_Å": {"+2 and +1": 2.6}, "levels_from_the_conduction_edge_eV": {"(+2/0)": {"r²SCAN": -1.67, "HSE06": -1.88, "DD-PBE0": -2.31, "HISS": -2.41, "HSE06, relaxed": -1.91}, "(+2/+1)": {"r²SCAN": -1.85, "HSE06": -1.92, "DD-PBE0": -2.36, "HISS": -2.5, "HSE06, relaxed": -2.01}, "(+1/0)": {"r²SCAN": -1.49, "HSE06": -1.84, "DD-PBE0": -2.26, "HISS": -2.31, "HSE06, relaxed": -1.8}}, "those_levels_over_the_valence_edge_eV": {"(+2/0)": {"r²SCAN": -0.31, "HSE06": 0.63, "DD-PBE0": 1.19, "HISS": 1.01, "HSE06, relaxed": 0.66}, "(+2/+1)": {"r²SCAN": -0.49, "HSE06": 0.59, "DD-PBE0": 1.14, "HISS": 0.92, "HSE06, relaxed": 0.55}, "(+1/0)": {"r²SCAN": -0.13, "HSE06": 0.67, "DD-PBE0": 1.24, "HISS": 1.11, "HSE06, relaxed": 0.76}}, "correlation_energy_U,_the_second_electron's_level_less_the_first's_eV": {"r²SCAN": 0.36, "HSE06": 0.08, "DD-PBE0": 0.1, "HISS": 0.19, "HSE06, relaxed": 0.21}, "notes": ["In r²SCAN the level (+2/0) is under the valence edge, so that charge's holes would rather be in the band.", "In r²SCAN the level (+2/+1) is under the valence edge, so that charge's holes would rather be in the band.", "In r²SCAN the level (+1/0) is under the valence edge, so that charge's holes would rather be in the band."], "note_on_the_runs": "A run of rough relaxations has up to four, with the time of all and the steps of the longest.", "run_times": ["rough r²SCAN relaxations of a search, in our DFT code, 35 runs (162 atoms): 114 to 2,390 s each on 4 vCPUs (AMD EPYC, Intel Xeon).", "relaxations with a learned potential, and not DFT (162 atoms): 10 s on one shared H100.", "r²SCAN relaxation and single point, in our DFT code, 3 runs (162 atoms): 382 to 1,420 s each on 8 vCPUs (Intel Xeon).", "single points in HSE06, DD-PBE0, HISS, with the search for lower states, in our DFT code, 2 runs (162 atoms): 41 to 139 s each on one H100.", "HSE06 relaxation and single point, in our DFT code, 3 runs (162 atoms): 26 to 58 s each on one H100.", "r²SCAN force constants by finite differences, in our DFT code, 2 runs (162 atoms): 344 to 426 s each on 8 vCPUs (AMD EPYC, Intel Xeon).", "r²SCAN relaxation and single point, in our DFT code (162 atoms): 14 s on one H200.", "rough r²SCAN relaxations of a search, in our DFT code (162 atoms): 8 s on one H200.", "single points in HSE06, DD-PBE0, HISS, with the search for lower states, in our DFT code (162 atoms): 40 s on one H200.", "HSE06 relaxation and single point, in our DFT code (162 atoms): 21 s on one H200.", "single points in r²SCAN, HSE06, DD-PBE0, HISS, with the search for lower states, in our DFT code (162 atoms): 114 s on one H200.", "single points in HSE06, with the search for lower states, in our DFT code (162 atoms): 39 s on one H200."]}